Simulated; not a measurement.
{"formula": "InVSbO6", "space_group": "C2/c", "property": "orbital make-up of the electronic states", "method": {"name": "r²SCAN+U (U = 1 eV on V), with Löwdin's projections of the states", "program": "our DFT code", "known_error": "In our tests on eleven compounds of Cr to Ni, VASP's U, which acts on other orbitals than our DFT code's, gave the d states 1 to 9 points more of the valence edge, in one made the lowest empty state another band's, and moved the d states' centre up by up to 0.4 eV and the anion's p down by up to 0.6 in the five where those were compared, while another choice of orbitals often changes a share by 10 to 60% of itself."}, "notes": ["Our DFT code projects the states on free atoms' orbitals, made orthogonal by Löwdin's method, and our own script averages over energy, so counts and shares are approximate.", "A shell's centre is the mean energy of the middle 80% of its filled states, over all its element's atoms, and its marks are the means around their 10% and 90% points. Its count includes its share of the bonds, so a formally empty shell has one too.", "What a shell has below the lowest energy that is counted, as in the 2s bands of N, O and F, is left out, so its count can be short.", "Energies are from the valence-band top, and states are counted down to −12 eV, or −17 for In 5s and Sb 5s. A shell may have gaps between its marks, so its centre is a mean and needn't be a level. Weight in a distant band can pull a mark far out, and the centre too.", "The U lowers the filled states of the shell that it acts on and raises the empty ones, so these figures depend on its size.", "The shares of the highest filled and the lowest empty state are means over any states that are degenerate with them. Those within 0.3 eV can differ, since a flatter band nearby can outweigh that state.", "The rest of the states lies in shells that aren't named, such as most elements' outer s, or in no orbital, as between the atoms. Most metals' empty p shells aren't projected on, so their neighbours' counts and shares take in part of that weight.", "These states are calculated without spin–orbit coupling, which would split In 5p and Sb 5p.", "The remaining notes are on the crystal's structure and ground state.", "r²SCAN+U can choose the wrong magnetic order, or give one to a crystal that really has none.", "A U can give moments to a compound with one d electron that really has none, as it does the metal SrVO₃, and VO₂, whose ions really pair.", "With a U, an order of the d orbitals can distort a crystal far more than it really does."], "caution": "The crystal's structure or ground state is in some doubt; see the notes after the results.", "structure": {"cell": {"a": 5.045, "b": 8.99, "c": 9.161, "beta": 90.78}, "sites": [["In", "4a", 0, 0, 0], ["V", "4e", 0, 0.3369, 0.25], ["Sb", "4e", 0, 0.6628, 0.25], ["O", "8f", 0.144, 0.4945, 0.1349], ["O", "8f", 0.1727, 0.1744, 0.1332], ["O", "8f", 0.1871, 0.1798, 0.6366]], "relaxed_in": "r²SCAN+U (U = 1 eV on V)", "starting_structure": "a calculated one from the Alexandria database"}, "values": {"filled_shells": {"In 5s": {"electrons_per_atom": 0.5, "centre_eV": -6.24, "lower_mark_eV": -8.0, "upper_mark_eV": -3.8}, "In 5p": {"electrons_per_atom": 0.7, "centre_eV": -4.7, "lower_mark_eV": -6.7, "upper_mark_eV": -2.8}, "V 3d": {"electrons_per_atom": 2.9, "centre_eV": -3.37, "lower_mark_eV": -6.2, "upper_mark_eV": -0.1}, "Sb 5s": {"electrons_per_atom": 0.7, "centre_eV": -8.84, "lower_mark_eV": -9.3, "upper_mark_eV": -6.3}, "Sb 5p": {"electrons_per_atom": 1.0, "centre_eV": -5.66, "lower_mark_eV": -6.7, "upper_mark_eV": -3.6}, "O 2p": {"electrons_per_atom": 4.9, "centre_eV": -3.55, "lower_mark_eV": -6.3, "upper_mark_eV": -1.7}}, "shares_within_0.3_eV_of_the_valence_band_top_percent": {"V 3d": 65, "O 2p": 30, "Sb 5s": 1, "In 5p": 1, "Sb 5p": 1, "In 5s": 1, "the rest": 2}, "shares_within_0.3_eV_of_the_conduction_band_bottom_percent": {"V 3d": 76, "O 2p": 17, "Sb 5s": 2, "In 5s": 2, "In 5p": 1, "Sb 5p": 1, "the rest": 2}, "shares_of_the_highest_filled_state_percent": {"V 3d": 56, "O 2p": 40, "In 5s": 1, "Sb 5s": 1, "the rest": 1}, "shares_of_the_lowest_empty_state_percent": {"V 3d": 77, "O 2p": 13, "In 5s": 4, "In 5p": 2, "Sb 5s": 2, "Sb 5p": 1, "the rest": 3}, "other_spins_edge_below_the_valence_band_top_eV": 1.12, "other_spins_edge_above_the_conduction_band_bottom_eV": 0.7, "top_and_bottom_have_opposite_spins": false}, "ground_state": {"method": "r²SCAN+U", "program": "our DFT code", "energy_above_hull_meV_per_atom": 52, "magnetic_order": "ferromagnetic", "kind_of_order_is_decided_in_this_method": false}, "notes_on_the_results": {"notes": ["The remaining notes are on the crystal's structure and ground state.", "The crystal's relaxation began in space group P-31c with 18 atoms in the primitive cell, and didn't keep that symmetry.", "The magnetic order is undecided, since the lowest states are too close to rank with confidence.", "The gap depends on the order: in r²SCAN+U and on the same k-points, another state, with opposed spins and no net moment, has a gap that is 0.10 eV wider.", "The electrons with a U may settle in several states, and this is the lowest that a search found in this cell."]}, "run_times": {"this_property": ["Our DFT code, r²SCAN+U single point with density of states (18 atoms, 108 k-points, 1,014-point k-mesh for the density of states, spin-polarised): 79 s on 16 vCPUs (AMD EPYC)."]}}